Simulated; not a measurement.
{"formula": "BaAu2Al3", "space_group": "C2/m", "property": "relaxed structure and formation energy", "method": {"name": "r²SCAN", "program": "our DFT code", "known_error": "On alloys and other crystals with few anions or none in our tests, it missed measured formation enthalpies by 0.05 eV per atom and volumes by 1.5% on average. Its competing phases and elements may have used any of our builds. Put on one zero, their energies agreed within 0.13 meV per atom in nine of ten, but about one magnetic run in fifty ended in another state."}, "notes": ["The values with spin–orbit coupling rest on a further run, with no atom moved. All the others leave it out. In our tests on six compounds, our DFT code and VASP differed by 0.01 eV per atom on average in the coupling's effect on the formation energy.", "The hull is built from a list of measured and predicted phases of these elements, in the same method. Most of those were relaxed by a learned potential and then loosely by DFT, which in a few left the potential's cell as it was.", "In our tests the cohesive energies of 22 transition metals missed by 0.4 eV per atom on average, and a compound carries its elements' errors in proportion.", "The states at the Fermi level are averaged over about 0.1 eV.", "A label such as Au1 counts that element's sites, in the structure's order.", "The formation energy is relative to bcc Ba, fcc Au and fcc Al.", "Our list of phases has no other structure of this formula, so none was compared."], "values": {"formation_energy_eV_per_atom": -0.553, "energy_above_hull_meV_per_atom": 57, "cohesive_energy_eV_per_atom": 3.83, "band_gap_eV": 0.0, "states_at_fermi_level_per_eV_per_atom": 0.35, "unenhanced_sommerfeld_coefficient_mJ_per_K2_per_mol_of_atoms": 0.83, "density_g_per_cm3": 7.59, "volume_Å3_per_atom": 22.32, "magnetic_order": "none", "formation_energy_with_spin_orbit_eV_per_atom": -0.581, "band_gap_with_spin_orbit_eV": 0.0, "states_at_fermi_level_with_spin_orbit_per_eV_per_atom": 0.35, "dimensions_of_bonding": 3, "is_polar": false, "nearest_neighbours_Å": {"Au–Al": 2.54, "Ba–Au": 3.47}, "neighbours": {"Ba": "7 Au at 3.47 to 3.83 Å, 8 Al at 3.59 to 3.86 Å and 4 Ba (2 at 4.32 and 2 at 4.41 Å)", "Au1": "6 Al at 2.56 to 2.69 Å and 3 Ba (2 at 3.61 and 1 at 3.83 Å) [1 more Al at 3.43 Å]", "Au2": "4 Al (2 at 2.54, 1 at 2.60 and 1 at 2.62 Å), 1 Au at 2.95 Å and 4 Ba (2 at 3.47 and 2 at 3.53 Å)", "Al1": "3 Au (2 at 2.54 and 1 at 2.57 Å), 7 Al at 2.81 to 3.20 Å and 2 Ba at 3.60 and 3.71 Å [1 more Au at 3.43 Å]", "Al2": "4 Au (1 at 2.56, 1 at 2.62 and 2 at 2.69 Å), 5 Al (1 at 2.78, 2 at 2.97 and 2 at 3.20 Å) and 3 Ba (2 at 3.59 and 1 at 3.86 Å)", "Al3": "3 Au (1 at 2.60 and 2 at 2.65 Å), 6 Al at 2.78 to 3.18 Å and 3 Ba (2 at 3.77 and 1 at 3.86 Å) [1 more Au at 3.58 Å]"}, "lowest_mixture_of_other_formulas": [{"formula": "BaAu2Al4", "space_group": "Pnma", "share_of_atoms": 0.583, "formation_energy_eV_per_atom": -0.553, "structure_is_from": "Alexandria"}, {"formula": "BaAu2Al2", "space_group": "C2/c", "share_of_atoms": 0.417, "formation_energy_eV_per_atom": -0.689, "structure_is_by_analogy": true}], "energy_above_that_mixture_meV_per_atom": 57}, "structure": {"cell": {"a": 16.455, "b": 4.318, "c": 8.231, "beta": 113.68}, "sites": [["Ba", "4i", 0.1521, 0, 0.0708], ["Au", "4i", 0.1784, 0, 0.6291], ["Au", "4i", 0.4794, 0, 0.8084], ["Al", "4i", 0.0281, 0, 0.3601], ["Al", "4i", 0.3174, 0, 0.5615], ["Al", "4i", 0.4062, 0, 0.3362]], "relaxed_in": "r²SCAN", "before_relaxation": {"source": "a calculated one from the Alexandria database", "space_group": "C2/m", "cell": {"a": 16.583, "b": 4.367, "c": 8.286, "beta": 113.79}, "sites": [["Ba", "4i", 0.1514, 0, 0.0725], ["Au", "4i", 0.1786, 0, 0.6303], ["Au", "4i", 0.4792, 0, 0.8084], ["Al", "4i", 0.0261, 0, 0.36], ["Al", "4i", 0.3178, 0, 0.561], ["Al", "4i", 0.4027, 0, 0.3252]]}}, "notes_on_the_results": {"notes": ["DFT reaches this structure both by itself and after a learned potential has taken the relaxation's first steps. No distortion of lower symmetry was looked for, except any that an order of spins or orbitals brings, so the crystal may be unstable against one.", "No lower state came from starting with parallel spins."]}, "run_times": {"relaxation_and_ground_state": ["The learned potential PET-MAD, first guess at the structure, which DFT may not use (12 atoms): 11 s on 4 vCPUs (Intel Xeon).", "Our DFT code, r²SCAN single point, 3 runs (12 atoms): from 17 s (135 k-points, light settings) to 20 s (36 k-points, spin-polarised) on 4 vCPUs (Intel Xeon), summing to 55 s.", "Our DFT code, r²SCAN single point, 3 runs (12 atoms): from 7 s (135 k-points, spin-polarised, light settings) to 13 s (384 k-points) on 16 vCPUs, summing to 30 s.", "Our DFT code, r²SCAN relaxation, 3 runs (12 atoms): from 10 s (160 k-points, 6 steps) to 26 s (384 k-points, 5 steps) on 16 vCPUs, summing to 47 s.", "Our DFT code, r²SCAN single point with band energies (12 atoms, 200 k-points, bands at 239 k-points): 25 s on 16 vCPUs (Intel Xeon).", "Our DFT code, r²SCAN single point with density of states (12 atoms, 80 k-points, 640-point k-mesh for the density of states): 28 s on 16 vCPUs (AMD EPYC).", "Our DFT code, r²SCAN+SOC single point with density of states (12 atoms, 80 k-points, 640-point k-mesh for the density of states): 27 s on 16 vCPUs (AMD EPYC).", "Together these used 46 vCPU-minutes."]}}